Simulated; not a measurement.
{"material": "amorphous Ge₂₅Si₁₁Se₆₄", "nominal_atomic_percent": {"Ge": 25.0, "Se": 64.0, "Si": 11.0}, "how_its_cells_were_made": "A learned potential (a NEP) cooled 6 melts of about 100 atoms (starting temperature 1200 K) at 0.7 K/ps, under 0.3 GPa, and another, PET-MAD, annealed them. VASP, in r²SCAN+rVV10 without spin, then relaxed each glass's atoms and volume at 0 K. The melts were cooled under a load, which was chosen to bring six trial glasses near their measured densities. So fast a quench leaves more disorder than a real glass has, and the composition may really crystallise or unmix.", "cell": "Number 6 of 6. One cell's values scatter about the glass's.", "atoms_in_the_cell": {"Ge": 25, "Se": 64, "Si": 11}, "structure": {"method": "A learned potential's quench, last relaxed in r²SCAN+rVV10 by our DFT code.", "cubic_cell_side_angstrom": 14.413, "positions_angstrom": {"Ge": [[3.57, 7.54, 1.5], [6.73, 5.71, 0.08], [11.23, 3.71, 7.68], [2.27, 4.29, 0.13], [11.49, 12.18, 13.21], [0.31, 3.0, 13.43], [7.64, 9.14, 1.84], [2.82, 7.45, 7.47], [5.62, 0.57, 4.93], [10.16, 7.67, 0.77], [3.97, 3.61, 3.4], [0.16, 4.67, 3.23], [3.31, 10.77, 10.56], [11.39, 9.75, 6.59], [2.75, 13.29, 3.18], [7.1, 11.99, 3.64], [3.11, 7.05, 10.8], [10.3, 2.96, 4.36], [7.71, 2.6, 13.18], [5.05, 11.55, 2.31], [8.37, 14.3, 11.9], [4.41, 3.24, 11.98], [1.88, 13.16, 8.24], [5.11, 14.08, 10.16], [13.47, 12.5, 6.13]], "Se": [[5.62, 9.83, 0.78], [9.36, 1.04, 5.65], [1.06, 8.05, 5.89], [0.5, 10.17, 1.53], [12.32, 10.94, 4.78], [7.47, 14.12, 9.69], [12.66, 4.62, 1.54], [5.87, 2.21, 6.7], [9.09, 9.64, 0.06], [12.71, 12.76, 8.38], [4.0, 9.92, 8.38], [2.93, 4.95, 5.28], [13.12, 4.3, 12.16], [0.93, 12.73, 13.52], [4.11, 1.82, 10.08], [12.59, 5.37, 8.68], [8.36, 4.32, 4.55], [6.56, 0.51, 13.33], [8.32, 6.86, 2.15], [6.64, 12.99, 5.74], [3.26, 0.66, 4.74], [0.84, 1.48, 11.6], [4.88, 5.42, 1.73], [11.98, 8.39, 2.09], [12.95, 9.08, 8.26], [12.32, 13.74, 11.66], [4.08, 13.39, 1.2], [9.17, 12.16, 12.58], [3.82, 2.36, 14.05], [10.7, 7.55, 5.95], [9.87, 7.55, 9.64], [9.76, 1.78, 12.26], [12.02, 12.68, 1.09], [4.23, 13.44, 8.02], [5.22, 6.62, 9.83], [1.77, 3.01, 2.27], [13.35, 1.4, 0.22], [7.9, 9.81, 4.08], [10.59, 6.28, 13.37], [7.05, 8.11, 7.17], [4.29, 8.13, 3.84], [1.0, 0.95, 8.23], [12.16, 3.86, 5.46], [12.33, 9.96, 12.84], [9.11, 12.9, 2.72], [9.57, 10.92, 7.6], [6.61, 4.19, 11.77], [14.27, 7.32, 13.65], [6.63, 1.34, 2.91], [3.2, 9.03, 12.22], [2.62, 4.8, 11.5], [4.71, 12.34, 11.75], [1.34, 11.88, 6.28], [10.48, 1.76, 2.35], [11.72, 1.74, 8.9], [7.97, 3.71, 0.79], [1.21, 6.83, 2.47], [7.23, 9.9, 10.24], [0.44, 13.71, 2.8], [13.04, 0.34, 5.47], [3.36, 11.08, 3.9], [1.21, 11.78, 10.07], [8.86, 3.81, 8.17], [1.29, 7.33, 9.35]], "Si": [[7.98, 2.88, 6.28], [13.23, 0.48, 7.75], [8.58, 9.11, 8.58], [13.28, 9.07, 0.33], [8.74, 0.6, 3.32], [11.52, 7.3, 8.09], [5.8, 8.65, 8.98], [2.41, 6.98, 4.42], [12.72, 5.62, 13.92], [14.06, 0.14, 12.92], [14.3, 12.32, 1.05]]}}, "density": {"method": "The volume that VASP's r²SCAN+rVV10 gave after the learned potential's quench.", "known_error": "It was about 4% under the measured density in 32 chalcogenide glasses and films.", "g_per_cm3": 3.98}, "thermal_conductivity": {"method": "Calculated by the harmonic theory of Allen and Feldman, in r²SCAN+rVV10 without spin, by our plane-wave PAW DFT code. That relaxed the cell's atoms again at its volume, to 0.003 eV/Å, and found its force constants by perturbation theory, at 300 eV and Γ. They were interpolated to 4×4×4 wavevectors, with the long-ranged forces of the Born charges. A mode's diffusivity sums its couplings to the others by the heat flux, and we gave that sum's delta function a Gaussian's standard deviation of 0.45 meV, which is four spacings of the lower half of the modes. The modes have Bose–Einstein statistics, and the structure is frozen at every temperature. Anharmonicity, the long free paths of sound waves, any electrons' heat and a film's interfaces are left out.", "known_error": "It usually reads low, and it failed its check on changes. For about 35 chalcogenide glasses and films at room temperature, it gave a median of about 0.75 of the measured value, and 0.6 to 1.15 for eight in ten. Most bulk selenides read about 0.7, as did Ge₂Sb₂Te₅, the best-measured film, while one laboratory's films and two Te-rich glasses mostly read high. It followed the changes among bulk Ge–Ga–Se glasses, but among like tellurides it did worse than assuming none. Other temperatures are unchecked, and many such glasses soften or crystallise below 600 K.", "at_300_k_w_per_m_k": 0.15, "along_x_y_and_z_at_300_k_w_per_m_k": [0.152, 0.211, 0.0866], "by_temperature_w_per_m_k": {"100 K": 0.132, "150 K": 0.141, "200 K": 0.146, "250 K": 0.148, "300 K": 0.15, "400 K": 0.151, "500 K": 0.152, "600 K": 0.153}}, "dielectric_response": {"method": "Perturbation theory in r²SCAN+rVV10 by our DFT code, on one shifted k-point, with the ions' part from the harmonic modes at Γ. One soft mode can dominate that part in a cell.", "known_error": "These weren't checked against measurements, and defect levels in a quenched cell's gap can inflate them. In 99 chalcogenide cells the electronic constant was a median 6% above that of a method in VASP, and the static one 9%.", "electronic_dielectric_constant": 6.12, "static_dielectric_constant": 9.14, "mean_born_charges_e": {"Ge": 2.22, "Se": -1.25, "Si": 2.26}}, "run_times": ["r²SCAN+rVV10 relaxation, perturbation theory with a field and Allen–Feldman sums in our DFT code (100 atoms): 1,031 s on 16 vCPUs (AMD EPYC)."]}